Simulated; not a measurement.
{"formula": "CdS", "space_group": "P6_3mc", "property": "electronic permittivity and Born charges", "method": {"name": "HSE06 perturbation theory, with the ions held, on the structure from r²SCAN+rVV10", "program": "dft", "known_error": "In our tests of HSE06 on 19 crystals without moments, the electronic permittivity was typically 2% from the measured one, and at worst 35% too low."}, "notes": ["The indices and the reflectance, at normal incidence, hold well below the gap and above the vibrations, and the polarisability is by Clausius and Mossotti's relation. A single permittivity is a mean over directions, and the single index and the reflectance follow from the mean electronic permittivity. The principal indices are listed lowest first, and the birefringence is their spread.", "Tensors have x along a and y in the plane of a and b, and a Born tensor is that of the atom at its site's listed position, with a row for each direction of the field.", "The structure's stability wasn't tested in HSE06.", "The remaining notes are on the crystal's structure and ground state.", "The gap in r²SCAN+rVV10 is typically 20 to 30% too narrow, by our tests."], "structure": {"cell": {"a": 4.146, "c": 6.731}, "sites": [["Cd", "2b", "1/3", "2/3", 0], ["S", "2b", "1/3", "2/3", 0.3773]], "relaxed_in": "r²SCAN+rVV10", "starting_structure": "a measured one from the Crystallography Open Database"}, "values": {"electronic_permittivity": 5.09, "refractive_index": 2.26, "principal_refractive_indices": [2.25, 2.25, 2.265], "birefringence": 0.014, "reflectance_below_the_gap": 0.149, "electronic_polarisability_Å3_per_formula_unit": 6.9, "electronic_permittivity_tensor": [[5.06, 0, 0], [0, 5.06, 0], [0, 0, 5.13]], "born_charges_e": [{"site": "Cd", "mean": 2.16, "tensor": [[2.14, 0, 0], [0, 2.14, 0], [0, 0, 2.21]]}, {"site": "S", "mean": -2.16, "tensor": [[-2.14, 0, 0], [0, -2.14, 0], [0, 0, -2.21]]}]}, "measured": ["The measured electronic permittivity is 5.25 (quoted by Riemelmoser et al., Nature Communications, 2026).", "The measured refractive index is 2.321, for light of 1,400 nm polarised along c, at room temperature (quoted by Durvasula and Murarka, GACIAC HB-84-01, 1984).", "The measured refractive index is 2.304, for light of 1,400 nm polarised in the basal plane, at room temperature (quoted by Durvasula and Murarka, GACIAC HB-84-01, 1984).", "An index that is measured with visible or near-infrared light lies above its long-wavelength limit, and the more so the nearer the light is to the gap.", "Measured: electronic permittivity 5.32.", "Measured: electronic permittivity 5.26.", "Measured: electronic permittivity 5.3.", "Measured: refractive index 2.48 (hexagonal, 6mm, at 630 nm, uniaxial).", "Measured: refractive index 2.506 (greenockite, at 589 nm).", "Measured: refractive index 2.44 (single crystal, at 633 nm, light polarisation listed as parallel, [100] acoustic wave).", "Measured: size of the birefringence 0.017 (single crystal, at 1400 nm).", "Measured: size of the birefringence 0.014 (single crystal, at 550 nm).", "Measured: size of the birefringence 0.03 (single crystal)."], "ground_state": {"method": "r²SCAN+rVV10", "program": "dft", "energy_above_hull_meV_per_atom": 0, "magnetic_order": "none"}, "run_times": {"this_property": ["HSE06 single point (4 atoms, 75 k-points): 19 s on 16 vCPUs (Intel Xeon).", "HSE06 DFPT permittivity and Born charges with their ground state (4 atoms, 75 k-points, 600-point k-mesh for the field's response in a reduced basis, 18-point k-mesh for the exact exchange in that response): 2.8 min on 16 vCPUs (Intel Xeon).", "Together these used 49 vCPU-minutes."]}}